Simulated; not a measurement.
{"formula": "Sr4SbNTe", "space_group": "Cmcm", "property": "lattice thermal conductivity", "of": {"temperature_K": 600}, "method": {"name": "the phonons' Boltzmann equation with three-phonon, four-phonon and isotope scattering, and wave-like tunnelling between branches, on forces from r²SCAN+rVV10", "program": "The DFT code, phono3py 4.13 and FourPhonon 1.3, with our own scripts for the force constants", "known_error": "In our test of r²SCAN near 300 K on 7 crystals with such strongly damped phonons, it was typically a factor of 1.4 from the measured value, and mostly too low."}, "notes": ["The crystal is taken as perfectly ordered, and any mixing of its elements on one kind of site, as in a solid solution, would usually lower the conductivity, and greatly if their masses differ widely.", "The conductivity is a mean over directions, for the perfect lattice as it is at 0 K, whether or not that survives to this temperature.", "The force constants were fitted to the forces in 100 randomly displaced supercells, with Born charges found by perturbation theory with r²SCAN.", "The strongest bonds set the cubic forces' share, which says little of a loosely held atom.", "The carriers' medians are weighted by the heat that each mode carries, and that of the free path needn't be the product of the other two. These medians follow whichever modes still carry the heat, so more scattering can raise them.", "Branches are counted from the lowest at each wavevector.", "The phonons' mesh has 486 wavevectors, and a listed mode's share of the heat is that of all its equivalent wavevectors together. The modes nearest Γ also stand for the longer waves that the mesh misses, so their shares, and those of the lowest frequencies, depend on the mesh. The four-phonon rates are sampled at random, so the lifetime and share of a mode that is scattered mostly that way can be far off.", "Tunnelling between branches is in the conductivity, and is left out of the shares of the heat and of the medians.", "An element's sites are numbered in the order in which the structure lists them.", "Wavevectors q are in the reciprocal axes of the conventional cell. After ≡ comes the shortest equivalent one.", "The values leave out spin–orbit coupling.", "The remaining notes are on the crystal's structure and ground state.", "Without spin–orbit coupling, a narrow gap in r²SCAN+rVV10 of a compound of Sb, Te, Hg or Tl can be too wide as well as too narrow."], "caution": "Some of these results are doubtful; see the notes after them.", "structure": {"cell": {"a": 7.178, "b": 16.815, "c": 7.179}, "sites": [["Sr", "4c", 0, 0.0883, 0.25], ["Sr", "4c", 0, 0.4061, 0.25], ["Sr", "8d", 0.25, 0.25, 0], ["Sb", "4c", 0, 0.89, 0.25], ["N", "4c", 0, 0.253, 0.25], ["Te", "4c", 0, 0.6083, 0.25]], "relaxed_in": "r²SCAN+rVV10", "starting_structure": "a calculated one from the Alexandria database"}, "values": {"conductivity_W_per_m_K": 1.0, "conductivity_by_axis_W_per_m_K": {"a": 1.2, "b": 0.67, "c": 1.2}, "isotopically_pure_conductivity_W_per_m_K": 1.0, "conductivity_in_100_nm_grains_W_per_m_K": 0.86, "conductivity_by_axis_within_one_100_nm_grain_W_per_m_K": {"a": 1.0, "b": 0.5, "c": 1.1}, "frequency_below_which_heat_is_carried_in_100_nm_grains_cm-1": {"50%": 47, "90%": 346}, "percent_of_heat_by_the_lowest_three_branches_in_100_nm_grains": 59, "lattice_thermal_diffusivity_mm2_per_s": 0.77, "isochoric_heat_capacity_MJ_per_m3_K": 1.32, "heat_carriers": {"median_free_path_nm": 11, "median_speed_km_per_s": 2.1, "median_lifetime_ps": 4.9, "percent_of_heat_capacity_that_carries_half_the_heat": 1.2}, "frequency_below_which_heat_is_carried_cm-1": {"50%": 38, "90%": 255}, "percent_of_heat_by_frequency_cm-1": {"0 to 50": 62, "50 to 100": 16, "100 to 150": 7, "150 to 200": 4, "200 to 250": 1, "250 to 300": 1, "300 to 350": 2, "350 to 400": 4, "over 400": 4}, "percent_of_heat_by_branch": {"1": 28, "2": 21, "3": 18, "4": 2, "5": 1, "6": 1, "7 to 42": 29}, "modes_that_carry_the_most_heat": [{"branch": 2, "at": "q = (0, 1/3, 0)", "equivalent_wavevectors": 2, "frequency_cm-1": 13, "speed_km_per_s": 1.9, "lifetime_ps": 84, "percent_of_heat": 3.3}, {"branch": 1, "at": "q = (0, 1/3, 0)", "equivalent_wavevectors": 2, "frequency_cm-1": 13, "speed_km_per_s": 1.9, "lifetime_ps": 81, "percent_of_heat": 3.2}, {"branch": 3, "at": "q = (1/9, 1/3, 1/9)", "equivalent_wavevectors": 8, "frequency_cm-1": 38, "speed_km_per_s": 3.6, "lifetime_ps": 7.7, "percent_of_heat": 2.7}, {"branch": 1, "at": "q = (0, 0, 1/9)", "equivalent_wavevectors": 2, "frequency_cm-1": 11, "speed_km_per_s": 2.1, "lifetime_ps": 72, "percent_of_heat": 2.4}, {"branch": 1, "at": "q = (1/9, 0, 1/9)", "equivalent_wavevectors": 4, "frequency_cm-1": 15, "speed_km_per_s": 2.1, "lifetime_ps": 37, "percent_of_heat": 2.4}, {"branch": 1, "at": "q = (1/9, 0, 0)", "equivalent_wavevectors": 2, "frequency_cm-1": 11, "speed_km_per_s": 2.0, "lifetime_ps": 64, "percent_of_heat": 2.1}, {"branch": 1, "at": "q = (1/9, 1/3, 0)", "equivalent_wavevectors": 4, "frequency_cm-1": 20, "speed_km_per_s": 2.4, "lifetime_ps": 21, "percent_of_heat": 2.0}, {"branch": 1, "at": "q = (0, 1/3, 1/9)", "equivalent_wavevectors": 4, "frequency_cm-1": 20, "speed_km_per_s": 2.4, "lifetime_ps": 20, "percent_of_heat": 1.9}], "heat_capacity_weighted_anharmonic_linewidth_percent_of_frequency": 6.8, "that_linewidth_without_four_phonon_scattering_percent": 3.7, "cubic_forces_at_classical_thermal_displacements_percent_of_harmonic": 24, "four_phonon_percent_of_heat_carrying_phonons_scattering": 20, "tunnelling_percent_of_conductivity": 17}, "ground_state": {"method": "r²SCAN+rVV10", "program": "dft", "energy_above_hull_meV_per_atom": 26, "magnetic_order": "none"}, "notes_on_the_results": {"notes": ["The conductivity would be 32% higher without four-phonon scattering, and 3% lower in the relaxation-time approximation.", "Our own correction for the longest sound waves, which phono3py's mesh samples poorly, gives 11% of the conductivity.", "The grains' walls are taken to scatter every phonon. The conductivity in grains includes 0.17 W/(m K) of tunnelling, which was calculated again with the walls' scattering added to the modes' widths. The values by axis within one grain include tunnelling.", "Tunnelling isn't calculated again for the mean values without four-phonon scattering and with one isotope of each element, but is held at 0.17 W/(m K).", "By the fitted force constants, the lowest optical mode at Γ is 51 cm⁻¹, with 96% of its kinetic energy on Sr (33% on Sr1 and 32% on Sr3); and the lowest mode of the waves that double the cell, at the zone-boundary point q = (1, 0, 0) ≡ (0, 1, 0), is 28 cm⁻¹, moving the atoms mostly along a, with 57% of its kinetic energy on Sr (33% on Sr3 and 14% on Sr2), 21% on Sb and 20% on Te. Under 40 cm⁻¹ the fit can be off by tens of cm⁻¹, and can hide a weak instability. A mode can be low because its atoms are heavy, so these shares needn't show which atom is held most loosely.", "At 600 K its phonons are strongly damped. Heat then also shifts their frequencies, which is left out, and can change the value by a third or more.", "A separate calculation of its harmonic spectrum, by frozen waves, found no imaginary mode at its own wavevectors."]}, "run_times": {"this_property": ["Drawing of randomly displaced supercells: 1 s on 4 vCPUs (AMD EPYC).", "r²SCAN+rVV10 single point, 104 runs: from 10 s (56 atoms, 4 k-points) to 56 s (70 atoms, 12 k-points) on 16 vCPUs, summing to 40 min.", "r²SCAN DFPT permittivity and Born charges with their ground state (14 atoms, 75 k-points, 6×6×6 k-mesh for the density and further k-points of its own for the field's response): 2.5 min on 16 vCPUs (AMD EPYC).", "phono3py and FourPhonon, phonon Boltzmann transport with three-phonon scattering and randomly sampled four-phonon processes, after a fit of force constants to given forces (14 atoms, 486 three-phonon q-points): 4.9 min on 16 vCPUs (AMD EPYC).", "Together these used 13 vCPU-hours."]}}